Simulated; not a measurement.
{"formula": "BaSr2Ga2", "space_group": "P4/mbm", "property": "electric field gradients and quadrupole couplings", "method": {"name": "r²SCAN", "program": "dft", "known_error": "In our tests on 74 crystals, 83 quadrupole couplings of various elements lay typically 10% from the measured ones, and within 25% four times in five, though small ones can be far off."}, "notes": ["The gradients are for atoms at rest. Vzz is the tensor's principal value of largest size. A coupling is the size of eQVzz/h, for the isotope's tabulated quadrupole moment Q (Stone, IAEA, INDC(NDS)-0833, 2021)."], "caution": "Some of these results are doubtful; see the notes after them.", "values": {"sites": {"Ba": {"Vzz_1e21_V_per_m2": 8.86, "asymmetry": 0.0, "isotope": "137Ba", "quadrupole_coupling_size_MHz": 50.6, "highest_NQR_line_MHz": 25.3}, "Sr": {"Vzz_1e21_V_per_m2": 5.61, "asymmetry": 0.04, "isotope": "87Sr", "quadrupole_coupling_size_MHz": 41.4, "highest_NQR_line_MHz": 6.9}, "Ga": {"Vzz_1e21_V_per_m2": -6.52, "asymmetry": 0.67, "Vzz_axis": "at right angles to c (towards a neighbouring Ga)", "isotope": "69Ga", "quadrupole_coupling_size_MHz": 27.0, "highest_NQR_line_MHz": 14.4}}}, "structure": {"cell": {"a": 8.463, "c": 5.027}, "sites": [["Ba", "2a", 0, 0, 0], ["Sr", "4h", 0.1679, 0.6679, 0.5], ["Ga", "4g", 0.3966, 0.8966, 0]], "relaxed_in": "r²SCAN", "starting_structure": "a calculated one from the Alexandria database"}, "ground_state": {"method": "r²SCAN", "program": "dft", "energy_above_hull_meV_per_atom": 62, "magnetic_order": "none"}, "notes_on_the_results": {"notes": ["By Löwdin's projections, Ga's p orbital along the axis of Vzz holds 0.83 electrons, and the two across it 0.78 each on average. These counts move charge from anions to cations, so they compare only between sites with like neighbours, and to about 0.03 electron. In our tests an imbalance of under 0.2 electron followed the gradient poorly.", "At Ba and Sr, a coarser mesh of k-points may change the gradient by up to a quarter, or by 0.04 × 10²¹ V/m² where it is small."]}, "run_times": {"this_property": ["r²SCAN single point with electric field gradients, 2 runs (10 atoms): 13 s (512 k-points) and 18 s (1,078 k-points) on 16 vCPUs (Intel Xeon).", "r²SCAN single point (10 atoms, 250 k-points): 34 s on 4 vCPUs (Intel Xeon).", "Together these used 11 vCPU-minutes."]}}